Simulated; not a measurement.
{"step": "SiH2OC(CF3)(CHC(CF3)(O))* → hfac* + SiH2*", "abbreviations": {"hfac": "hexafluoroacetylacetonate, C5HO2F6"}, "face": "Cu(111)", "about": "Part of a network of reactions for the thermal atomic layer deposition of Cu on itself. The slab was cut from the crystal at rev-vdW-DF2's lattice (a = 3.608 Å), and is 6.2 Å thick, with its lowest 50% of atoms held. In rev-vdW-DF2's tests of this slab with Cl, CO and an adatom, a finer k-mesh than the energies' moved an energy of adsorption by up to 0.02 eV (1.4%), a wider cell (where the site was the same) by 0.03 eV (2.2%), and more held layers by 0.04 eV (3.0%), where the percentages are of those energies' mean size.", "method": "Plane-wave PAW DFT in our DFT code. rev-vdW-DF2 made the structures and vibrations, from starts that learned potentials proposed, and r²SCAN+rVV10, optB88-vdW and RPBE are single points on those structures. optB88-vdW is close kin to rev-vdW-DF2, so their agreement shows little, and RPBE has no dispersion, so it binds large fragments too weakly. A star marks what is adsorbed. Each fragment is alone in its cell on a clean face, where a film that grows is crowded and rough. Energies are electronic, with no zero-point energy unless they say so. The slab is Cu100, with its lowest 50 atoms held, in a cell of 1.41 nm² by 25 Å, with a dipole correction. Its k-mesh is 2×2 shifted for structures and 3×3 shifted for energies, which are extrapolated from a Gaussian smearing of 0.2 eV. Each energy had a search for lower electronic states. rev-vdW-DF2's also tested for a magnet, and the other methods have spin only where it found one. Wavenumbers are with the slab held still, so by the reduced mass the stretch of a bond to one of its atoms is too low, by up to about half where that atom is much the lighter. Reactants and products are each at their lowest found, and apart, from runs that aren't among those timed here. Atoms count as bonded within 1.22 times the sum of their covalent radii plus 0.1 Å, and hollows of different stacking aren't told apart.", "search": "The learned potential PET-MAD began 18 scans and 40 guesses with the bonds half made, and refined the lowest, which it also tried at 24 other places. Another learned potential climbed from 32 copies of the lowest tops. DFT tried 4 of the lowest paths, and a lower one may exist. Moves between sites and conformers are taken to be faster than the step. One calculator jumped between all these structures, which is the likely cause of any warning on its trajectory's energy.", "known_errors": ["Against 15 barriers of small molecules on Ru, Rh, Ir and NiAl, derived from measurements (three are those of functionals that match molecular beams, one of them RPBE), the mean absolute error was 0.41 eV (46% of the mean size) in rev-vdW-DF2, 0.50 (55%) in r²SCAN+rVV10, 0.35 (39%) in optB88-vdW and 0.16 (18%) in RPBE. On average rev-vdW-DF2 put the 7 from the gas 0.56 eV (77%) too low, the 5 splittings on the surface 0.29 eV (31%) too low and the 3 recombinations 0.28 eV (22%) too high. In rev-vdW-DF2, 29 differences between them of over 0.2 eV (0.87 on average) were 58% off, and 86% had the right sign. So rev-vdW-DF2 missed our pass mark (0.2 eV and 25%, with differences under 50% off and 85% right in sign). RPBE met it. Trends between faces are barely tested. No measured case had a halogen, a precursor or a large ligand, or was on Mo or a silicide.", "A random 162 steps were searched again on PET-MAD alone, about three times as hard and from another seed. In rev-vdW-DF2 its top was over 0.1 eV lower (about 14% of a typical barrier) in 24, and that much higher in 11. Only 10 of the lower ones were converged saddles that lead to the products, and those were at most 0.5 eV lower.", "As a test of the program alone, VASP made r²SCAN+rVV10 single points on the same structures for 1099 steps of smaller fragments without spin. Its barriers differed from our DFT code's by a mean 0.004 eV (0.6% of their mean size), and by at most 0.03."], "outcome": "The top is a saddle that was converged on DFT's forces, with a negative curvature along its mode. DFT relaxations from its two sides gave the structures before and after it. Those could stop at 0.05 eV/Å, so either may be a shelf and no true minimum.", "top_above_the_reactants_eV": {"rev-vdW-DF2": 0.62, "r²SCAN+rVV10": 0.57, "optB88-vdW": 0.63, "RPBE": 0.71, "range": "0.14 eV, 22% of their mean size (0.06 eV without RPBE)"}, "reaction_energy_eV": {"rev-vdW-DF2": 0.6, "r²SCAN+rVV10": 0.39, "optB88-vdW": 0.65, "RPBE": 0.73, "range": "0.34 eV, 57% of their mean size (0.26 eV without RPBE)", "signs": "agree"}, "rates": {"about": "By transition-state theory, at kT/h over the highest in free energy of the top and the two sides, with no tunnelling, diffusion or count of equivalent paths. Where two fragments meet, a constant is per site, and is to be multiplied by both coverages. The adsorbate's atoms vibrate harmonically on a rigid slab, with imaginary modes and those under 50 cm⁻¹ raised to that, which understates the entropy of what is loosely bound.", "°C": [200, 300, 400], "forward": {"rev-vdW-DF2_zero_point_change_to_the_top_eV": -0.05, "rev-vdW-DF2_prefactor_over_the_top_at_300_°C_per_s": "3.9e+12", "log10_rate_constant_per_s": {"rev-vdW-DF2": [6.4, 7.5, 8.3], "r²SCAN+rVV10": [7.0, 8.0, 8.7], "optB88-vdW": [6.3, 7.4, 8.2], "RPBE": [5.5, 6.8, 7.7], "range": [1.5, 1.2, 1.0], "range_without_RPBE": [0.7, 0.6, 0.5]}}, "backward": {"rev-vdW-DF2_zero_point_change_to_the_top_eV": 0.02, "rev-vdW-DF2_prefactor_over_the_top_at_300_°C_per_s": "1.6e+12", "log10_rate_constant_per_s": {"rev-vdW-DF2": [11.8, 11.9, 11.9], "r²SCAN+rVV10": [10.2, 10.5, 10.8], "optB88-vdW": [12.2, 12.2, 12.2], "RPBE": [12.3, 12.3, 12.3], "range": [2.1, 1.8, 1.5], "range_without_RPBE": [2.0, 1.7, 1.4]}}}, "in_rev-vdW-DF2": {"apart": {"SiH2OC(CF3)(CHC(CF3)(O))*": "O to 1 Cu; Si to 3 Cu; H to 1 Cu", "hfac*": "O to 2 Cu (×2)", "SiH2*": "Si to 3 Cu; H to 1 Cu"}, "along_the_path": {"before": {"eV_against_the_top_on_the_structures_mesh": -0.64, "parting_O6–Si7_Å": 1.75, "bonded": "O to 1 Cu; Si to 3 Cu; H to 1 Cu"}, "top": {"eV_against_the_top_on_the_structures_mesh": 0.0, "parting_O6–Si7_Å": 2.69, "bonded": "O to 1 Cu (×2); Si to 3 Cu; H to 1 Cu"}, "after": {"eV_against_the_top_on_the_structures_mesh": -0.01, "parting_O6–Si7_Å": 3.22, "bonded": "O to 1 Cu (×2); Si to 3 Cu; H to 1 Cu"}}, "at_the_top": {"bonds_to_the_slab_Å": {"O1–Cu(s)": [2.02], "O6–Cu(s)": [2.15], "Si7–Cu(s)": [2.27, 2.34, 2.35], "H8–Cu(s)": [1.73]}, "own_bonds_Å": {"O1–C2": 1.26, "C2–C3": 1.4, "C3–C5": 1.4, "C5–O6": 1.27, "Si7–H8": 1.6, "Si7–H9": 1.49, "C5–C10": 1.55, "C10–F11": 1.35, "C10–F12": 1.36, "C10–F13": 1.36, "C2–C14": 1.55, "C14–F15": 1.34, "C14–F16": 1.37, "C14–F17": 1.35}, "bader_charge_e": -0.57, "bader_charges_e": {"O1": -1.12, "C2": 0.86, "C3": -0.04, "C5": 0.82, "O6": -1.13, "Si7": 1.42, "C10": 1.73, "F11": -0.63, "F12": -0.62, "F13": -0.64, "C14": 1.73, "F15": -0.63, "F16": -0.63, "F17": -0.62}, "work_function_eV": {"clean": 5.04, "with_it": 5.15}, "d_band_centre_of_the_bonded_atoms_when_clean_eV": -2.45, "largest_move_of_a_slab_atom_Å": 0.14, "wavenumbers_cm-1": "32i 20 22 26 30 40 58 70 96 104 150 179 192 221 233 254 287 296 308 333 410 423 432 475 487 502 529 545 557 632 697 708 740 775 808 912 1038 1055 1066 1118 1125 1132 1145 1203 1252 1424 1517 1563 1574 2142 3135", "structure_Å": "O1 0.00 0.00 2.10; C2 -0.12 -0.84 3.03; C3 -1.29 -1.41 3.54; H4 -1.19 -2.13 4.35; C5 -2.59 -1.04 3.17; O6 -2.95 -0.21 2.27; Si7 -5.18 1.19 1.73; H8 -3.89 2.13 1.77; H9 -5.55 1.16 3.17; C10 -3.76 -1.66 3.97; F11 -3.38 -2.64 4.82; F12 -4.39 -0.71 4.70; F13 -4.68 -2.19 3.12; C14 1.21 -1.33 3.66; F15 2.21 -0.46 3.44; F16 1.57 -2.53 3.11; F17 1.11 -1.52 5.00; Cu(s) -0.11 -0.16 0.09; Cu(s) -2.67 -0.19 0.14; Cu(s) -5.27 -0.23 -0.04; Cu(s) -6.54 2.07 0.02; Cu(s) -3.88 2.15 0.04"}}, "notes": ["Whatever has over nine atoms other than H is in a wider cell than the rest. Each energy is taken against its own cell's clean slab."], "run_times": ["a search for a fragment's poses with the learned potential PET-MAD (117 atoms): 927 s on 16 vCPUs (AMD EPYC).", "a search for a step's saddles with the learned potential PET-MAD (117 atoms): 1,531 s on 16 vCPUs (Intel Xeon).", "rev-vdW-DF2 search for a saddle and its ends in our DFT code, with the learned potential PET-MAD choosing the steps, 2 runs (117 atoms): 1,344 to 2,175 s each on 16 vCPUs (AMD EPYC, Intel Xeon).", "rev-vdW-DF2 relaxation of a slab in our DFT code (100 atoms): 52 s on 16 vCPUs (AMD EPYC).", "rev-vdW-DF2 single point on a slab in our DFT code, with a search for lower electronic states, 3 runs (100 to 117 atoms): 39 to 1,491 s each on 16 vCPUs (AMD EPYC, Intel Xeon).", "r²SCAN+rVV10 single point on a slab in our DFT code, with a search for lower electronic states, 2 runs (100 to 117 atoms): 264 to 700 s each on 16 vCPUs (AMD EPYC, Intel Xeon).", "optB88-vdW single point on a slab in our DFT code, with a search for lower electronic states, 2 runs (100 to 117 atoms): 194 to 217 s each on 16 vCPUs (Intel Xeon).", "RPBE single point on a slab in our DFT code, with a search for lower electronic states, 2 runs (100 to 117 atoms): 98 to 118 s each on 16 vCPUs (AMD EPYC, Intel Xeon).", "searches for saddles and their ends with a learned potential, and not DFT (117 atoms): 26 s on one shared H100.", "rev-vdW-DF2 force constants of an adsorbate by finite differences in our DFT code, 3 runs (117 atoms): 1,031 to 2,862 s each on 16 vCPUs (AMD EPYC, Intel Xeon)."]}